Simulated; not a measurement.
{"title": "Selective deposition: a molecule's loss from a full layer of IMe [1,3-dimethylimidazol-2-ylidene] on bare W(110), by H₂ [hydrogen]", "notation": "A star marks what is bound to the surface. Where an atom or a bond is called the face's, it may be the layer's.", "scope": "Only a few sorts of loss were searched, and “the by-product” is whatever leaves the layer. The co-reactant has to react within the layer. Any that splits elsewhere on the metal and diffuses in is left out. No other isomer of what leaves was searched.", "series": [{"series": "Selective deposition: a molecule's loss from a layer of IMe [1,3-dimethylimidazol-2-ylidene] on each surface, by H₂ [hydrogen]", "what_changes": "the surface"}, {"series": "Selective deposition: a molecule's loss from a layer of each inhibitor on bare W(110), by H₂ [hydrogen]", "what_changes": "the inhibitor"}, {"series": "Selective deposition: a molecule's loss from a layer of IMe [1,3-dimethylimidazol-2-ylidene] on bare W(110), by each co-reactant", "what_changes": "the co-reactant"}], "method": {"slab": "The slab was cut from the bulk crystal, with 4 atomic layers. The lowest 2 are held at the bulk's places. Its pattern was then repeated in a wider cell. It carries a layer of C₅H₇N₂ from IMe, held by C–W bonds (IMe → C₅H₇N₂* + ½ H₂), with 5 in the cell, or 3.4 per nm². Learned potentials proposed that packing, and it's full by our own criterion. For each sort of loss up to three molecules were tried, from the half that the potential finds better held (or the nearest pairs, for a disulfide), and the easiest is given. A weaker one may go sooner, and the last ones later. For this record DFT relaxed all but the 42 held atoms of the slab's 154 (W₈₄C₂₅H₃₅N₁₀), in a periodic cell of 12.94 by 12.94 Å at 118° (1.48 nm²) that is 27.5 Å high.", "dft": "Plane-wave PAW DFT, with a cutoff of 510 eV (around which the plane waves fade out), a 2×2 mesh of k-points shifted from Γ by 0.5 and 0.5 of a step, Gaussian smearing of 0.2 eV and a dipole correction. Each gas is one molecule in a box, at the same cutoff. Structures were converged on r²SCAN+rVV10's own forces, to 0.03 eV/Å unless a doubt says otherwise, by our optimiser, in which a learned potential only chooses the next point. Each energy is then a single point with a search for lower electronic states, magnetic ones included. The values in optB88-vdW, rev-vdW-DF2 and RPBE are such single points on r²SCAN+rVV10's structures, and not those methods' own minima or saddles. RPBE has no dispersion term, so can put a state that dispersion binds, as it does a large adsorbed molecule, far too high.", "search_for_poses": "The bound state is the lowest unreacted one that the searches for reactions met, so only places near the reacting sites were tried.", "search_for_reactions": "The sorts of reaction were chosen by rule, from the molecule's groups and the face's sites. Each was searched with the potential PET-MAD (PET-MAD-S 1.6, learned from r²SCAN without spin), with D3(BJ) added, from many docked starts at a few sites of each kind, by climbing from half-made bonds and by driving them. DFT followed the likeliest paths of the likeliest sorts, going by their tops and by how firmly their products are held. A product is its own path's, and a lower one may lie at another site. A saddle has a negative curvature in DFT, and was followed down on both sides. No barrier was searched for between the gas, the bound state and a path's own start. A lower path, or another reaction altogether, may exist.", "warnings": "The optimiser's points go through the program's interface for dynamics, which can warn of a trajectory's energy whenever the search jumps to an unrelated structure. A real change of electronic state at a given structure shows against its single point, and is then listed as a doubt.", "states": "All of these are r²SCAN+rVV10's, unless a key names another method. An atom's number is its place in the cell, and a bonded neighbour is any atom within about 1.3 times the sum of the covalent radii, which at a saddle can be a mere contact. Energies count from the surface before the step, with any arriving gas far away. An imaginary wavenumber is from DFT's curvature along a direction that the optimiser's model gave, so its size is a lower limit. Where a molecule has no bound empty level, its LUMO is a state of its box. The dipole is the whole cell's, and is positive where its positive end is on top. Lists of vibrations hold the other atoms still, and so can give a smaller imaginary one. Positions are those of the molecule and the atoms that hold it, with the vacuum along +z."}, "known_errors": ["This method's transition states missed our check against measurements: r²SCAN+rVV10 put 18 of 19, mostly of small molecules on silicon and metals, lower against the gas than experiments do, and was off by 0.38 eV on average (76% of their mean size, or 3.7 decades in a rate at 250 °C), and rev-vdW-DF2 by 0.30 eV (59%). A second check judged r²SCAN+rVV10's mean errors by pass marks that we fixed beforehand. Its measurements are mostly of small molecules, and its desorptions mostly of weakly bound ones, near 200 K. The 55 free-energy barriers to desorption from metals were 22% off, mostly too high, which passes, but is no better than guessing one value for all (rev-vdW-DF2 was 30% off, mostly too low, and misses). Without Au and Ag r²SCAN+rVV10's error is 32%, which would miss. The 31 on bare oxides and graphite were 18% off, which passes (rev-vdW-DF2 was 29% off, and misses). The 20 prefactors of desorption were 1.5 decades off, mostly too high, which only just passes, but is no better than guessing one value for all. The 16 free-energy barriers to a first reaction on metals were 26% off, mostly too low, which misses (rev-vdW-DF2 was 26% off, mostly too low, and misses). The 14 free-energy barriers to a layer's decomposition on metals were 51% off, mostly too high, which misses, and is no better than guessing one value for all (rev-vdW-DF2 was 50% off, and misses). The worst was four times too high, in a perfect layer that left its fragments no free site, and 3 more layers gave no value. The 10 chances that a precursor reacts at a collision were 4.2 decades off, too high in 8, which misses, and is no better than guessing one value for all (rev-vdW-DF2 was 4.0 decades off, too high in 8, and misses). About half of those references are our estimates from the dose that saturates a face, whereas the calculation is for its best site. The 12 chances that H₂ or CH₄ reacts at a collision with a metal were 1.6 decades off, too high in 12, which passes (rev-vdW-DF2 was 1.0 decades off, too high in 10, and passes). The 43 full layers' densities were 27% off, which misses. On metals the outcome was right for 42 of 43 molecules that react on heating, and 18 of 27 that leave whole, which misses. Another 5 of its slowest cases hadn't ended. No rate was checked for a precursor of Mo, Ru or Hf, on a native oxide, or for any precursor on a layer.", "Outside the rates, energies are electronic ones, extrapolated to no smearing, with no zero-point, thermal or entropy terms and no spin–orbit coupling. They hold for this slab and coverage, and the slab's size wasn't varied for this case.", "The layer is one small, perfect patch, and its neighbours' rearranging adds noise to every energy. A molecule beside a gap, a step or an earlier loss may go much sooner. One that has made further bonds to the face or to its neighbours, which this layer leaves out, may go much later.", "These are calculated steps on ideal slabs, and no forecast of whether or where a film grows, even where the methods agree. A rule that we built on such steps called 22 of 50 published cases of selective deposition rightly (44%), where always saying “no selectivity” gets 25."], "doubts": ["Some of these results are doubtful; see the notes after them."], "binding": {"value": {"quantity": "adsorption energy, which is negative where it binds. With its sign turned it's the barrier to desorption, if none lies in the way of adsorption", "eV": {"r²SCAN+rVV10": -0.04, "optB88-vdW": -0.06, "rev-vdW-DF2": -0.05, "RPBE": 0.01}, "agreement": "The slab's 3 methods with dispersion agree on the sign, and span 0.02 eV, about a value near zero."}, "held_by": "no bond or hydrogen bond, going by distances", "shortest_distances_Å": {"its H to the face's C": 3.03}, "states": {"the surface alone": {"bonded_neighbours_Å": {"H94": "C87 1.08", "C143": "H150 1.08, C144 1.36, N142 1.37"}, "bader_charges_e": {"H94": 0.05, "C143": 0.4}, "work_function_eV": 1.91, "dipole_e_Å": 2.57}, "the free molecule": {"bonded_neighbours_Å": {"H155": "H156 0.74"}, "bader_charges_e": {"H155": 0.0}, "homo_lumo_gap_eV": {"r²SCAN+rVV10": 10.91}}, "the bound molecule": {"bonded_neighbours_Å": {"H94": "C87 1.08", "C143": "H150 1.08, C144 1.36, N142 1.37", "H155": "H156 0.74"}, "bader_charges_e": {"H94": 0.06, "C143": 0.4, "H155": 0.0, "sum over the atoms from the gas": -0.01}, "work_function_eV": 1.91, "dipole_e_Å": 2.56}}, "vibrations": {"method": "r²SCAN+rVV10, harmonic, with imaginary wavenumbers written as negative", "moving_atoms": "H2", "zero_point_energy_less_the_reactants_eV": 0.04, "wavenumbers_per_cm": [4388, 222, 176, 122, 92, 70]}, "positions_Å": "C87 -2.30 11.78 16.77; H94 -1.91 11.00 17.41; N142 -4.48 7.79 15.36; C143 -4.25 8.01 16.69; C144 -4.77 9.23 16.98; H150 -3.75 7.28 17.31; H155 -2.25 8.83 18.82; H156 -1.80 8.80 19.42"}, "reactions": [{"sort": "the group's replacement by the co-reactant", "equation": "C₅H₇N₂* + H₂ → IMe + H*", "reacting_bonds": {"where_the_path's_search_began": "at a W atom bonded to one C and ten W, for the second molecule that was tried", "bonds_to_form": ["H156–C99"], "bonds_to_break": ["H155–H156"], "pairs_that_the_search_drew_together": ["H155–W68"], "bonds_free_to_break_or_stay": ["C99–W68", "C99–W73", "C105–W69"]}, "outcome": "Two saddles were found on the path.", "doubts": ["Some of these results are doubtful; see the notes after them."], "values": [{"quantity": "barrier, from the bound molecule to the highest saddle", "eV": {"r²SCAN+rVV10": 0.36, "optB88-vdW": 0.46, "rev-vdW-DF2": 0.41, "RPBE": 0.69}, "agreement": "The slab's 3 methods with dispersion span 0.10 eV, or 28% of r²SCAN+rVV10's value."}, {"quantity": "energy of the highest saddle, from the reactants apart", "eV": {"r²SCAN+rVV10": 0.31, "optB88-vdW": 0.4, "rev-vdW-DF2": 0.36, "RPBE": 0.71}, "agreement": "The slab's 3 methods with dispersion agree on the sign, and span 0.09 eV, or 29% of r²SCAN+rVV10's value. RPBE, without dispersion, has the same sign as r²SCAN+rVV10."}, {"quantity": "largest rise to a saddle on the path itself, between the two states that give it in r²SCAN+rVV10", "definition": "The energy of saddle 2 less that of intermediate 1. It's the path's largest rise from a minimum to a later saddle.", "eV": {"r²SCAN+rVV10": 1.23, "optB88-vdW": 1.07, "rev-vdW-DF2": 1.1, "RPBE": 1.04}, "agreement": "The slab's 3 methods with dispersion span 0.16 eV, or 13% of r²SCAN+rVV10's value."}, {"quantity": "reaction energy with all the products on the surface, from the reactants apart", "eV": {"r²SCAN+rVV10": -0.36, "optB88-vdW": -0.3, "rev-vdW-DF2": -0.27, "RPBE": -0.09}, "agreement": "The slab's 3 methods with dispersion agree on the sign, and span 0.09 eV, or 25% of r²SCAN+rVV10's value. RPBE, without dispersion, has the same sign as r²SCAN+rVV10."}, {"quantity": "reaction energy with the by-product in the gas, from the reactants apart"}, {"quantity": "desorption energy of the by-product, which includes the surface's relaxation afterwards, with no barrier searched for", "eV": {"optB88-vdW": 1.85, "rev-vdW-DF2": 1.73, "RPBE": -0.46}}], "notes": ["Where two minima follow each other on the path, the saddle between them wasn't located. They can differ in conformation or in bonding."], "states": [{"state": "the path's start", "is": "a minimum", "energy_eV": 0.01, "lengths_Å": {"H156–C99": 3.41, "H155–H156": 0.75, "H155–W68": 4.18, "C99–W68": 2.39, "C99–W73": 2.33, "C105–W69": 2.15}, "bonded_neighbours_Å": {"W68": "H106 2.02, C99 2.39, 10 W at 2.66 to 3.20", "W69": "C105 2.15, 10 W at 2.69 to 3.20", "W73": "C99 2.33, 10 W at 2.66 to 3.15", "C99": "H107 1.09, H106 1.15, N100 1.45, W73 2.33, W68 2.39", "C105": "N100 1.38, N103 1.38, W69 2.15", "H155": "H156 0.75", "H156": "H155 0.75"}, "bader_charges_e": {"W68": 0.19, "W69": 0.28, "W73": 0.24, "C99": -0.03, "C105": 0.55, "H155": 0.01, "H156": -0.05, "sum over the atoms from the gas": -0.03}, "work_function_eV": 1.91, "dipole_e_Å": 2.57}, {"state": "saddle 1", "is": "a saddle", "energy_eV": 0.31, "lengths_Å": {"H156–C99": 2.63, "H155–H156": 0.78, "H155–W68": 3.43, "C99–W68": 2.4, "C99–W73": 2.32, "C105–W69": 2.15}, "angles_deg": {"H155–H156–C99": 97, "W68–C99–H156": 97, "W73–C99–H156": 102}, "imaginary_wavenumber_per_cm": 452, "bonded_neighbours_Å": {"W68": "H106 2.03, C99 2.40, 10 W at 2.67 to 3.19", "W69": "C105 2.15, 10 W at 2.69 to 3.20", "W73": "C99 2.32, 10 W at 2.67 to 3.16", "C99": "H107 1.09, H106 1.15, N100 1.44, W73 2.32, W68 2.40", "C105": "N100 1.38, N103 1.38, W69 2.15", "H155": "H156 0.78", "H156": "H155 0.78"}, "bader_charges_e": {"W68": 0.19, "W69": 0.28, "W73": 0.23, "C99": -0.03, "C105": 0.55, "H155": -0.05, "H156": -0.05}, "work_function_eV": 1.9, "dipole_e_Å": 2.58}, {"state": "intermediate 1", "is": "a minimum", "energy_eV": -1.01, "lengths_Å": {"H156–C99": 3.96, "H155–H156": 1.99, "C99–W68": 2.45, "C99–W73": 2.31, "C105–W69": 2.16}, "bonded_neighbours_Å": {"W69": "C105 2.16, 10 W at 2.69 to 3.20", "W73": "C99 2.31, 10 W at 2.67 to 3.15", "C99": "H107 1.09, H106 1.15, N100 1.44, W73 2.31, W68 2.45", "C105": "N100 1.38, N103 1.39, W69 2.16", "H156": "W71 1.94, W67 1.98, W72 1.98"}, "bader_charges_e": {"W68": 0.3, "W69": 0.28, "W73": 0.27, "C99": 0.0, "C105": 0.54, "H155": -0.46, "H156": -0.47}, "work_function_eV": 1.91, "dipole_e_Å": 2.57, "other_bonds_since_the_reactants": "W67–H155, W67–H156, W71–H156, W72–H155 and W72–H156 formed"}, {"state": "intermediate 2", "is": "a minimum", "energy_eV": -1.01, "lengths_Å": {"H156–C99": 2.52, "H155–H156": 2.79, "H155–W68": 3.01, "C99–W68": 2.43, "C99–W73": 2.32, "C105–W69": 2.16}, "other_bonds_since_the_reactants": "W67–H155, W72–H155, W72–H156, W73–H156 and W76–H156 formed"}, {"state": "saddle 2", "is": "a saddle", "energy_eV": 0.22, "lengths_Å": {"H156–C99": 1.36, "H155–H156": 2.24, "H155–W68": 3.04, "C99–W68": 2.66, "C99–W73": 2.69, "C105–W69": 2.15}, "angles_deg": {"H155–H156–C99": 102, "W68–C99–H156": 72, "W73–C99–H156": 40}, "imaginary_wavenumber_per_cm": 997, "bonded_neighbours_Å": {"W68": "H106 2.07, 10 W at 2.63 to 3.14, C99 2.66", "W69": "C105 2.15, 10 W at 2.69 to 3.23", "W73": "H156 1.88, 10 W at 2.67 to 3.15", "C99": "H107 1.10, H106 1.13, H156 1.36, N100 1.42, W68 2.66", "C105": "N103 1.39, N100 1.40, W69 2.15", "H155": "W72 1.89, W67 1.89", "H156": "C99 1.36, W73 1.88"}, "bader_charges_e": {"W68": 0.1, "W69": 0.29, "W73": 0.12, "C99": 0.23, "C105": 0.52, "H155": -0.48, "H156": -0.09}, "work_function_eV": 1.89, "dipole_e_Å": 2.58, "other_bonds_since_the_reactants": "W67–H155 and W72–H155 formed"}, {"state": "the path's end", "is": "a minimum", "energy_eV": -0.36, "lengths_Å": {"H156–C99": 1.1, "H155–H156": 2.41, "H155–W68": 2.92, "C99–W68": 2.95, "C99–W73": 3.54, "C105–W69": 2.2}, "bonded_neighbours_Å": {"W68": "10 W at 2.62 to 3.16", "W69": "C105 2.20, 10 W at 2.71 to 3.25", "W73": "10 W at 2.62 to 3.11", "C99": "H107 1.09, H156 1.10, H106 1.11, N100 1.43", "C105": "N103 1.39, N100 1.39, W69 2.20", "H155": "W67 1.87, W72 1.90", "H156": "C99 1.10"}, "bader_charges_e": {"W68": 0.06, "W69": 0.28, "W73": -0.01, "C99": 0.37, "C105": 0.57, "H155": -0.48, "H156": 0.04}, "work_function_eV": 1.83, "dipole_e_Å": 2.64, "other_bonds_since_the_reactants": "W67–H155 and W72–H155 formed"}, {"state": "the surface after the step", "is": "a minimum", "lengths_Å": {"H155–W68": 2.1}, "bonded_neighbours_Å": {"W68": "H155 2.10, 10 W at 2.67 to 3.15", "W69": "10 W at 2.67 to 3.14", "W73": "10 W at 2.63 to 3.14", "H155": "W67 1.90, W72 2.01, W68 2.10"}, "bader_charges_e": {"W68": 0.1, "W69": -0.08, "W73": -0.02, "H155": -0.5}, "work_function_eV": 2.16, "dipole_e_Å": 2.36, "other_bonds_since_the_reactants": "W67–H155 and W72–H155 formed"}, {"state": "the leaving gas", "is": "a molecule of C₅H₈N₂", "lengths_Å": {"H156–C99": 1.09}, "bonded_neighbours_Å": {"C99": "H106 1.09, H156 1.09, H107 1.09, N100 1.45", "C105": "N103 1.36, N100 1.36", "H156": "C99 1.09"}, "bader_charges_e": {"C99": 0.41, "C105": 0.79, "H156": 0.01}}], "vibrations_at_its_top": {"method": "r²SCAN+rVV10, harmonic, with imaginary wavenumbers written as negative", "moving_atoms": "C5H10N2", "zero_point_energy_less_the_reactants_eV": 0.1, "wavenumbers_per_cm": [3650, 3266, 3245, 3084, 3045, 2997, 2772, 2440, 2402, 1569, 1498, 1467, 1445, 1437, 1406, 1368, 1349, 1301, 1218, 1185, 1155, 1151, 1119, 1090, 1073, 1031, 1030, 1004, 851, 786, 778, 677, 657, 636, 607, 601, 573, 542, 496, 418, 356, 338, 275, 257, 232, 203, 179, 139, 111, 79, -453]}, "positions_Å": {"saddle 1": "W68 5.06 2.19 12.67; W69 4.84 4.97 12.72; W73 7.49 3.28 12.66; C99 6.36 2.76 14.61; N100 6.05 3.94 15.38; C101 6.25 4.13 16.72; C102 5.82 5.38 17.02; N103 5.33 5.92 15.85; C104 4.76 7.23 15.74; C105 5.47 5.05 14.78; H106 5.43 2.08 14.67; H107 7.04 2.16 15.22; H108 6.69 3.36 17.34; H109 5.81 5.93 17.94; H110 4.87 7.74 16.70; H111 5.32 7.80 14.98; H112 3.71 7.18 15.46; H155 6.84 -0.03 14.58; H156 7.25 0.34 15.13", "the surface after the step": "W67 5.21 -0.58 12.69; W68 5.02 2.22 12.64; W69 4.86 4.93 12.64; W72 7.68 0.61 12.64; W73 7.52 3.33 12.60; H155 6.02 0.76 13.77"}, "notes_on_the_results": {"doubts": ["At saddle 1 none of the step's own bonds is clearly forming or breaking: each is either well beyond a bond's length or little changed by the unstable mode, in which H156 moves most. So it's either a very loose saddle or that of another motion on the way, such as a group's turning. Values that rest on it are this path's, and a better path may lie lower."]}}], "notes_on_the_results": {"doubts": ["The layer is crowded, in that its weakest molecule gains 1.5 eV less than a lone one in r²SCAN+rVV10. Any one molecule's loss can relieve that, so a fast loss may only thin the layer."]}, "run_times": ["r²SCAN+rVV10 relaxation, with the learned potential PET-MAD choosing the steps, 8 runs (141 to 156 atoms): 148 to 1,068 s each on 16 vCPUs (AMD EPYC, Intel Xeon).", "r²SCAN+rVV10 single point, with a search for lower electronic states, 17 runs (141 to 156 atoms): 777 to 3,550 s each on 16 vCPUs (AMD EPYC, Intel Xeon).", "r²SCAN+rVV10 relaxation of a molecule in the DFT code, with the learned potential PET-MAD choosing the steps, 3 runs (2 to 15 atoms): 15 to 24 s each on 8 vCPUs (AMD EPYC).", "r²SCAN+rVV10 single point of a molecule in the DFT code, with a search for lower electronic states, 3 runs (2 to 15 atoms): 15 to 49 s each on 8 vCPUs (AMD EPYC, Intel Xeon).", "search for the step's paths with the learned potential PET-MAD and D3(BJ) (156 atoms): 5,529 s on 32 vCPUs (AMD EPYC).", "r²SCAN+rVV10 search for saddles and their ends in the DFT code, with the learned potential PET-MAD choosing the steps, 4 runs (156 atoms): 1,606 to 16,538 s each on 16 vCPUs (AMD EPYC, Intel Xeon).", "anneals by molecular dynamics, and relaxations with a learned potential, and not DFT, 2 runs (141 atoms): 19 to 57 s each on one shared H100.", "rev-vdW-DF2 single point of a molecule in the DFT code, with a search for lower electronic states, 3 runs (2 to 15 atoms): 9 to 88 s each on 8 vCPUs (AMD EPYC, Intel Xeon).", "optB88-vdW single point of a molecule in the DFT code, with a search for lower electronic states, 3 runs (2 to 15 atoms): 10 to 83 s each on 8 vCPUs (AMD EPYC, Intel Xeon).", "RPBE single point of a molecule in the DFT code, with a search for lower electronic states, 3 runs (2 to 15 atoms): 5 to 34 s each on 8 vCPUs (AMD EPYC, Intel Xeon).", "rev-vdW-DF2 single point, with a search for lower electronic states, 2 runs (154 to 156 atoms): 819 to 1,629 s each on 16 vCPUs (Intel Xeon).", "optB88-vdW single point, with a search for lower electronic states, 2 runs (154 to 156 atoms): 818 to 2,261 s each on 16 vCPUs (Intel Xeon).", "RPBE single point, with a search for lower electronic states, 2 runs (154 to 156 atoms): 594 to 1,877 s each on 16 vCPUs (AMD EPYC, Intel Xeon).", "rev-vdW-DF2 single points on 4 structures in the DFT code, with a search for lower electronic states (156 atoms): 1,973 s on 16 vCPUs (AMD EPYC).", "optB88-vdW single points on 4 structures in the DFT code, with a search for lower electronic states (156 atoms): 4,481 s on 16 vCPUs (Intel Xeon).", "RPBE single points on 4 structures in the DFT code, with a search for lower electronic states (156 atoms): 5,206 s on 16 vCPUs (Intel Xeon).", "rev-vdW-DF2 single points on 6 structures in the DFT code, with a search for lower electronic states (156 atoms): 4,423 s on 16 vCPUs (Intel Xeon).", "optB88-vdW single points on 6 structures in the DFT code, with a search for lower electronic states (156 atoms): 2,967 s on 16 vCPUs (AMD EPYC).", "RPBE single points on 6 structures in the DFT code, with a search for lower electronic states (156 atoms): 8,831 s on 16 vCPUs (Intel Xeon).", "r²SCAN+rVV10 force constants by finite differences in the DFT code, 9 runs (141 to 156 atoms): 1,265 to 11,836 s each on 16 vCPUs (Intel Xeon).", "r²SCAN+rVV10 force constants by finite differences in the DFT code, 2 runs (2 to 15 atoms): 29 to 344 s each on 8 vCPUs (AMD EPYC)."]}